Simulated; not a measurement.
{"formula": "Na2UO3(IO3)4", "space_group": "C2", "property": "Bader charges", "method": {"name": "r²SCAN, with Bader's analysis of the density", "program": "our DFT code", "known_error": "In our tests on over 100 crystals, our DFT code's and VASP's mean charges of an element differed by 0.01 e in the median, and by about 0.3 e at most, in perchlorates, where our DFT code's match a calculation with all the electrons."}, "notes": ["Sites are numbered by element in the order of the structure's list, and are given only where an element's atoms differ by 0.05 e or more.", "A Bader charge is not an oxidation state: in a salt it's usually smaller, and in an alloy it also counts how the atoms share the space.", "Our own script averages the atoms' charges, and gives any maximum of the density on a bond between two like atoms of a non-metal or metalloid to those atoms.", "The values leave out spin–orbit coupling.", "The remaining notes are on the crystal's structure and ground state.", "Where empty 5f levels set the gap, that in r²SCAN can be far narrower than a hybrid functional's, and we haven't tested it against measurement."], "values": {"mean_charges_e": {"Na": 0.91, "U": 3.05, "I": 2.7, "O": -1.04}, "charges_of_unlike_sites_e": {"O1": -0.42, "O2": -1.01, "O3": -1.16, "O4": -1.15, "O5": -1.14, "O6": -0.94, "O7": -1.12, "O8": -1.11}, "mean_basin_volumes_Å3": {"Na": 9.1, "U": 14.6, "I": 16.7, "O": 16.6}}, "structure": {"cell": {"a": 11.275, "b": 8.398, "c": 7.633, "beta": 90.56}, "sites": [["Na", "2a", 0, 0, 0], ["Na", "2a", 0, 0.4668, 0], ["U", "2b", 0, 0.4759, 0.5], ["I", "4c", 0.2243, 0.7437, 0.7674], ["I", "4c", 0.245, 0.2379, 0.7738], ["O", "2b", 0, 0.2193, 0.5], ["O", "4c", 0.0638, 0.4802, 0.2817], ["O", "4c", 0.1353, 0.661, 0.586], ["O", "4c", 0.1272, 0.2541, 0.9316], ["O", "4c", 0.1406, 0.6678, 0.952], ["O", "4c", 0.151, 0.285, 0.5677], ["O", "4c", 0.1614, 0.94, 0.771], ["O", "4c", 0.1874, 0.9314, 0.2109]], "relaxed_in": "r²SCAN", "starting_structure": "a calculated one from the Materials Project"}, "ground_state": {"method": "r²SCAN", "program": "our DFT code", "energy_above_hull_meV_per_atom": 114, "magnetic_order": "none"}, "notes_on_the_results": {"notes": ["The basins leave out 3% of the cell, where the density is under 0.001 electrons per bohr³."]}, "run_times": {"this_property": ["Our DFT code, r²SCAN single point with Bader charges (22 atoms, 128 k-points): 42 s on 16 vCPUs (Intel Xeon)."]}}